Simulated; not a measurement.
{"formula": "LuNi", "space_group": "Pnma", "property": "relaxed structure and ground state", "method": {"name": "r²SCAN+rVV10", "program": "dft", "in_general": "The crystal is relaxed with density functional theory in a plane-wave PAW code, using r²SCAN+rVV10, with spin. That is r²SCAN, a meta-GGA functional, with the nonlocal rVV10 term for dispersion forces. DFT starts from a learned potential's guess (PET-MAD or PET-OMat) where that lies near the starting structure, and from the starting structure too where the guess goes far. A few collinear magnetic orders are tried wherever a moment survives, and the relaxation keeps the starting symmetry unless such an order lowers it. All this is at 0 K, for perfectly ordered crystals, without zero-point energy, spin–orbit coupling or a Hubbard U."}, "values": {"volume_Å3_per_atom": 18.15, "density_g_per_cm3": 10.69, "formation_energy_eV_per_atom": -0.45, "cohesive_energy_eV_per_atom": 5.2, "band_gap_eV": 0.0, "magnetic_order": "none"}, "structure": {"cell": {"a": 6.871, "b": 4.001, "c": 5.282}, "sites": [["Lu", "4c", 0.1793, 0.25, 0.1317], ["Ni", "4c", 0.0364, 0.25, 0.6262]], "relaxed_in": "r²SCAN+rVV10", "starting_structure": "a calculated one from the Materials Project", "before_relaxation": {"space_group": "Pnma", "cell": {"a": 6.887, "b": 4.015, "c": 5.297}, "sites": [["Lu", "4c", 0.1798, 0.25, 0.1321], ["Ni", "4c", 0.0355, 0.25, 0.626]]}}, "notes_on_the_results": {"notes": ["Relaxed LuNi: space group Pnma, 8 atoms in the primitive cell, 18.15 Å³ per atom, 10.69 g/cm³", "Neighbours: Lu has 7 Ni at 2.79 to 2.85 Å and 6 Lu (4 at 3.45 and 2 at 3.47 Å). Ni has 2 Ni at 2.46 Å (109° apart) and 7 Lu at 2.79 to 2.85 Å.", "Formation energy: −0.450 eV per atom, from hcp Lu (space group P6_3/mmc, ferromagnetic in r²SCAN+rVV10, unlike the real metal; the moments lower it by about 25 meV per atom) and ferromagnetic fcc Ni (space group Fm-3m).", "Cohesive energy: 5.20 eV per atom, from free atoms. The elements' own are Lu 4.59, Ni 4.91. The calculated values leave out spin–orbit coupling, which lowers the cohesive energy of this crystal by 0.12 eV per atom, to 5.08. That estimate has only the changes in the elements' own cohesive energies.", "Magnetism: no moments. No lower state came from starting with parallel or opposed spins.", "Band gap (r²SCAN+rVV10): none, so it is a metal. The density of states at the Fermi level, averaged over about 0.1 eV, is 0.57 per eV per atom."]}, "run_times": {"this_calculation": ["r²SCAN+rVV10 single point, 9 runs (8 atoms): from 9 s (224 k-points, light settings) to 34 s (224 k-points, spin-polarised, light settings) on 4 vCPUs, summing to 2.9 min.", "r²SCAN+rVV10 single point, 3 runs (spin-polarised, light settings): from 8 s (8 atoms, 224 k-points) to 13 s (16 atoms, 128 k-points) on 16 vCPUs (AMD EPYC), summing to 32 s.", "r²SCAN+rVV10 relaxation (8 atoms, 280 k-points, 6 steps): 11 s on 16 vCPUs (AMD EPYC).", "r²SCAN+rVV10 single point with band energies (8 atoms, 280 k-points, bands at 270 k-points): 14 s on 16 vCPUs (AMD EPYC).", "Together these used 27 vCPU-minutes."]}}